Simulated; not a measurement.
{"formula": "Ca2Ir", "space_group": "C2/m", "property": "electric field gradients and quadrupole couplings", "method": {"name": "r²SCAN", "program": "dft", "known_error": "These runs use's own PAW data, which differ from the ground state's."}, "notes": ["The gradients are for atoms at rest. Vzz is the tensor's principal value of largest size. A coupling is the size of eQVzz/h, for the isotope's tabulated quadrupole moment Q (Stone, IAEA, INDC(NDS)-0833, 2021). A site's number counts its element's sites in the structure's order.", "Spin–orbit coupling is left out, which can move the gradients at and beside Ir. In our tests it moved some heavy elements' by next to nothing, and Bi's in Bi₂Se₃ by over half."], "caution": "Some of these results are doubtful; see the notes after them.", "structure": {"cell": {"a": 10.003, "b": 4.517, "c": 7.733, "beta": 117.42}, "sites": [["Ca", "4i", 0.095, 0, 0.3697], ["Ca", "4i", 0.3027, 0, 0.8926], ["Ir", "4i", 0.3918, 0, 0.3292]], "relaxed_in": "r²SCAN", "starting_structure": "a calculated one from the Alexandria database"}, "values": {"sites": {"Ca1": {"Vzz_1e21_V_per_m2": 2.57, "asymmetry": 0.17, "isotope": "43Ca", "quadrupole_coupling_size_MHz": 2.54, "highest_NQR_line_MHz": 0.543}, "Ca2": {"Vzz_1e21_V_per_m2": 3.46, "asymmetry": 0.22, "isotope": "43Ca", "quadrupole_coupling_size_MHz": 3.41, "highest_NQR_line_MHz": 0.727}, "Ir": {"Vzz_1e21_V_per_m2": 5.19, "asymmetry": 0.68, "Vzz_axis": "along b", "isotope": "191Ir", "quadrupole_coupling_size_MHz": 102, "highest_NQR_line_MHz": 55.1}}}, "ground_state": {"method": "r²SCAN", "program": "dft", "energy_above_hull_meV_per_atom": 44, "magnetic_order": "none"}, "notes_on_the_results": {"notes": ["By Löwdin's projections in the DFT code, Ir's d orbitals hold 8.32 electrons, and dxy + dx²−y² − (dxz + dyz)/2 − dz² is −0.14, with z along the axis of Vzz. These counts move charge from anions to cations, so they compare only between sites with like neighbours, and to about 0.03 electron. A positive imbalance makes Vzz more positive, but uneven p orbitals, which aren't counted, often outweigh it.", "The gradient at Ir is less sure than the known error says.", "At Ca1 and Ca2, a coarser mesh of k-points may change the gradient by up to a quarter, or by 0.04 × 10²¹ V/m² where it is small."]}, "run_times": {"this_property": ["r²SCAN single point with electric field gradients (6 atoms, 2,700 k-points): 2.2 min on 4 vCPUs (Intel Xeon).", "r²SCAN single point with electric field gradients on a coarser k-mesh as a check (6 atoms, 1,344 k-points): 3.3 min on 4 vCPUs (Intel Xeon).", "r²SCAN single point (6 atoms, 576 k-points): 51 s on 4 vCPUs (Intel Xeon).", "Together these used 25 vCPU-minutes."]}}